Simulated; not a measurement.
{"formula": "CrCl3", "space_group": "C2/m", "property": "relaxed structure and ground state", "method": {"name": "vdW-DF-cx", "program": "VASP 6.6.1", "in_general": "The crystal is relaxed with density functional theory in VASP, a plane-wave PAW code, using vdW-DF-cx, a nonlocal van der Waals functional, with spin. DFT starts from a learned potential's guess (PET-MAD or PET-OMat) where that lies near the starting structure, and from the starting structure too where the guess goes far. A few collinear magnetic orders are tried wherever a moment survives, and the relaxation keeps the starting symmetry unless such an order lowers it. All this is at 0 K, for perfectly ordered crystals, without zero-point energy, spin–orbit coupling or a Hubbard U. VASP gives the energies, forces and stresses, and our own optimiser moves the atoms and the cell, with the stress corrected for the finite cutoff.", "caveats": ["This functional's exchange is a GGA's, which makes a magnetic insulator's gap far too narrow, or closes it. In our test rev-vdW-DF2 gave NiCl₂ 1.0 eV, where HSE06 gave 4.2.", "An early structure has it in P3₂12. This is the accepted one at room temperature, in C2/m."]}, "notes": ["This functional's exchange is a GGA's, which makes a magnetic insulator's gap far too narrow, or closes it. In our test rev-vdW-DF2 gave NiCl₂ 1.0 eV, where HSE06 gave 4.2."], "caution": "Some of these results are doubtful; see the notes after them.", "structure": {"cell": {"a": 5.946, "b": 10.297, "c": 6.153, "beta": 108.15}, "sites": [["Cr", "4g", 0, 0.1666, 0], ["Cl", "4i", 0.2189, 0, 0.2282], ["Cl", "8j", 0.2497, 0.3232, 0.2265]], "relaxed_in": "vdW-DF-cx", "starting_structure": "a calculated one from the Materials Project", "before_relaxation": {"space_group": "C2/m", "cell": {"a": 6, "b": 10.383, "c": 6.29, "beta": 107.49}, "sites": [["Cr", "4g", 0, 0.1667, 0], ["Cl", "4i", 0.2135, 0, 0.2234], ["Cl", "8j", 0.2481, 0.3222, 0.2224]]}}, "values": {"volume_Å3_per_atom": 22.38, "density_g_per_cm3": 2.94, "formation_energy_eV_per_atom": -1.285, "band_gap_eV": 1.57, "least_direct_gap_eV": 1.67, "magnetic_order": "ferromagnetic", "net_spin_moment_μB_per_formula_unit": 3.0, "largest_atomic_spin_moment_μB": 2.66}, "notes_on_the_results": {"notes": ["Relaxed CrCl₃: space group C2/m, 8 atoms in the primitive cell, 22.38 Å³ per atom, 2.94 g/cm³", "Neighbours: Cr has 6 Cl at 2.34 Å [CrCl₆ octahedron, angles 85 to 93°]. Cl1 has 2 Cr at 2.34 Å (94° apart). Cl2 has 2 Cr at 2.34 Å (95° apart). The shortest Cr–Cr distance is 3.43 Å.", "The strongest bonds, judged by their lengths, form layers, and the shortest contact between those is Cl–Cl at 3.69 Å.", "Formation energy: −1.285 eV per atom, from antiferromagnetic bcc Cr (space group Im-3m) and Cl₂ molecules.", "Magnetism: undecided, since the lowest states are too close to rank with confidence. One has opposed spins and no net moment, and the results here are for another, which is ferromagnetic, with a net moment of 3.00 μB per formula unit (μ₀M = 0.391 T). The moments within atomic spheres, whose radii are about 0.4 of each atom's shortest bond and so grow with it, are Cr 2.66 μB.", "This is the lowest state found from 14 collinear starts. On the structure relaxed from parallel spins, rougher runs with fewer k-points give the states these energies in meV per Cr, by the share of Cr–Cr pairs that are opposed: parallel, 0; none at 3.43 Å, all at 6.15 Å and all at 6.18 Å, 0.0; 1/3 at 3.43 Å, none at 6.15 Å and none at 6.18 Å, +3.4; 1/3 at 3.43 Å, all at 6.15 Å and all at 6.18 Å, +3.6; all at 3.43 Å, none at 6.15 Å and all at 6.18 Å, +9.0. With each relaxed and with the full k-points, the best other state lies within 0.1 meV per Cr of it. The gap depends on the order: in vdW-DF-cx and on the same k-points, the other state, with opposed spins and no net moment, has a gap that is 0.19 eV wider. The list leaves out further states, from +3.8 up.", "Band gap (vdW-DF-cx): 1.57 eV, indirect, from the zone-boundary point k = (0, 1, 0) to a point near k = (0.14, 1, 0.36). Both edges belong to the majority spin. The least direct gap within one spin is 1.67 eV, at the zone-boundary point k = (0, 1, 0). Here k is in the reciprocal axes of the conventional cell."]}, "run_times": {"this_calculation": ["VASP, vdW-DF-cx single point, 8 runs (8 atoms, light settings): from 24 s (3×3×3 k-mesh) to 73 s (36 k-points, spin-polarised) on 16 vCPUs, summing to 6.6 min.", "VASP, vdW-DF-cx single point, 11 runs (spin-polarised, light settings): from 47 s (16 atoms, 12 k-points) to 2.8 min (32 atoms, 6 k-points) on 32 vCPUs, summing to 15 min.", "The learned potential PET-OMat, finite-difference Hessian to precondition DFT's relaxation, 6 runs: from 10 s (8 atoms) to 13 s (32 atoms) on 4 vCPUs (AMD EPYC), summing to 67 s.", "VASP, vdW-DF-cx relaxation, 4 runs (8 atoms, spin-polarised): from 2.5 min (3×3×3 k-mesh, 3 steps) to 9.2 min (192 k-points, 3 steps) on 16 vCPUs, summing to 23 min.", "VASP, vdW-DF-cx relaxation, 2 runs (spin-polarised): 12 min (16 atoms, 96 k-points, 3 steps) and 46 min (32 atoms, 48 k-points, 4 steps) on 32 vCPUs (AMD EPYC).", "VASP, vdW-DF-cx single point with band energies (8 atoms, 192 k-points, bands at 155 k-points, spin-polarised): 5.6 min on 16 vCPUs (AMD EPYC).", "Together these used 49 vCPU-hours."]}}